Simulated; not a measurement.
{"formula": "BiTi8O7", "space_group": "Cmmm", "property": "surface energy and work function", "of": {"face": "(1 3 0)", "termination": "half a plane of Bi, with O at 0.18 Å beneath it as cut"}, "method": {"name": "r²SCAN on a slab", "program": "dft", "known_error": "In our r²SCAN tests on four faces of Fe and Ni, work functions were 0.25 to 1.0 eV too low, and Fe's mean surface energy matched measurement; other magnets' are untested."}, "notes": ["The slab was started in the crystal's magnetic order, and no other was tried at the face.", "The surface stress is rough: in our test on one face of a metal, it went from 0.8 to 1.9 N/m with the mesh and the thickness.", "The cut leaves half of one plane on each side, and a face that ends in a whole plane can have very different values.", "The cut breaks 11.5 Ti–Ti (2.85 to 2.94 Å), 9.2 Bi–Ti (2.97 to 3.23 Å), 9.2 Ti–O (1.98 to 2.03 Å) and 2.3 Bi–Bi (3.02 Å) bonds per nm², for the two new faces together.", "The slab is bare and stoichiometric. A learned potential (PET-OMat) chose its cut and starting positions, from which r²SCAN relaxed it. A reconstruction may have been missed, and no other thickness was tried.", "The values leave out spin–orbit coupling.", "The remaining notes are on the crystal's structure and ground state.", "Without a U, r²SCAN can turn an insulating oxide or halide with moments into a metal."], "caution": "The crystal's structure or ground state is in some doubt; see the notes after the results.", "structure": {"cell": {"a": 7.791, "b": 16.872, "c": 3.02}, "sites": [["Bi", "2a", 0, 0, 0], ["Ti", "4h", 0.328, 0, 0.5], ["Ti", "4j", 0, 0.2957, 0.5], ["Ti", "8p", 0.1841, 0.1713, 0], ["O", "2b", 0.5, 0, 0], ["O", "4j", 0, 0.1778, 0.5], ["O", "8q", 0.1777, 0.3795, 0.5]], "relaxed_in": "r²SCAN", "starting_structure": "a calculated one from the Materials Project", "slab": {"atoms": 96, "thickness_A": 13.7, "surface_cell": {"a": 6.04, "b": 14.41, "gamma": 90.0}}}, "values": {"surface_energy_J_per_m2": 1.42, "work_function_eV": 4.16, "tensile_surface_stress_averaged_over_directions_N_per_m": 0.9, "outer_atoms_move_out_from_slab_middle_A": {"Bi": 0.03}}, "ground_state": {"method": "r²SCAN", "program": "dft", "energy_above_hull_meV_per_atom": 29, "magnetic_order": "ferromagnetic", "kind_of_order_is_decided_in_this_method": false}, "notes_on_the_results": {"notes": ["Another cut of this face gives 1.48 J/m², as the mean of its two sides.", "The remaining notes are on the crystal's structure and ground state.", "The magnetic order is undecided, since the lowest states are too close to rank with confidence. DFT often gives a metal weak moments that the real one lacks, so this one's may not be real."]}, "run_times": {"this_property": ["The learned potential PET-OMat, first guess at the structure, which DFT may not use (16 atoms): 10 s on 4 vCPUs (AMD EPYC).", "The learned potential PET-OMat, screening and relaxations of candidate slabs, 3 runs (at most 96 atoms): from 94 s (1 face) to 2.7 min (12 faces) on 16 vCPUs (AMD EPYC), summing to 6.0 min.", "r²SCAN relaxation in a fixed cell, 3 runs (spin-polarised, cell with vacuum): from 6.9 min (32 atoms, 60 k-points, 6 steps) to 67 min (96 atoms, 18 k-points, 9 steps) on 16 vCPUs (AMD EPYC), summing to 1.7 h.", "r²SCAN relaxation in a fixed cell, 2 runs (spin-polarised, cell with vacuum, 7 steps): 39 min (32 atoms, 48 k-points) and 4.2 h (64 atoms, 24 k-points) on 32 vCPUs.", "r²SCAN single point, 8 runs (spin-polarised): from 75 s (16 atoms, 1,008 k-points) to 20 min (48 atoms, 72 k-points, cell with vacuum) on 16 vCPUs, summing to 47 min.", "r²SCAN single point, 2 runs (spin-polarised, cell with vacuum): 12 min (96 atoms, 36 k-points) and 2.1 h (64 atoms, 54 k-points) on 32 vCPUs (Intel Xeon).", "r²SCAN relaxation in a fixed cell, with its SCF unconverged, 2 runs (spin-polarised, cell with vacuum): 18 min (32 atoms, 48 k-points, 2 steps) and 45 min (64 atoms, 24 k-points) on 16 vCPUs (AMD EPYC).", "r²SCAN single point, with its SCF unconverged (64 atoms, 54 k-points, spin-polarised, cell with vacuum): 76 min on 16 vCPUs (AMD EPYC).", "Together these used 307 vCPU-hours.", "These runs were for 5 cuts of its faces together."]}}